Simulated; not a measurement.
{"formula": "Y4Te5Se", "space_group": "C2/m", "property": "Bader charges", "method": {"name": "r²SCAN+rVV10, with Bader's analysis of the density", "program": "our DFT code", "known_error": "In our tests on over 100 crystals, our DFT code's and VASP's mean charges of an element differed by 0.01 e in the median, and by about 0.3 e at most, in perchlorates, where our DFT code's match a calculation with all the electrons."}, "notes": ["Sites are numbered by element in the order of the structure's list, and are given only where an element's atoms differ by 0.05 e or more.", "A Bader charge is not an oxidation state: in a salt it's usually smaller, and in an alloy it also counts how the atoms share the space.", "Our own script averages the atoms' charges, and gives any maximum of the density on a bond between two like atoms of a non-metal or metalloid to those atoms.", "Electrons between the atoms, as in an electride, count as an atom's unless the density has a maximum there.", "The values leave out spin–orbit coupling."], "caution": "The crystal's structure or ground state is in some doubt; see the notes after the results.", "values": {"mean_charges_e": {"Y": 1.86, "Te": -1.2, "Se": -1.46}, "charges_of_unlike_sites_e": {"Te1": -1.21, "Te2": -1.14, "Te3": -1.24}, "mean_basin_volumes_Å3": {"Y": 16.3, "Te": 46.6, "Se": 35.1}}, "structure": {"cell": {"a": 18.716, "b": 4.279, "c": 8.593, "beta": 104.28}, "sites": [["Y", "4i", 0.1702, 0, 0.5988], ["Y", "4i", 0.4963, 0, 0.2487], ["Te", "2a", 0, 0, 0], ["Te", "4i", 0.334, 0, 0.1595], ["Te", "4i", 0.3371, 0, 0.664], ["Se", "2c", 0, 0, 0.5]], "relaxed_in": "r²SCAN+rVV10", "starting_structure": "a calculated one from the Alexandria database"}, "ground_state": {"method": "r²SCAN+rVV10", "program": "our DFT code", "energy_above_hull_meV_per_atom": 96, "magnetic_order": "none"}, "notes_on_the_results": {"notes": ["The remaining notes are on the crystal's structure and ground state.", "The ground state's bands, in r²SCAN+rVV10, touch or overlap only slightly, and that functional can close a real gap.", "Spin–orbit coupling takes the ground state's density of states at the Fermi level from 0.06 to 0.10 per eV per atom."]}, "run_times": {"this_property": ["Our DFT code, r²SCAN+rVV10 single point with Bader charges (10 atoms, 288 k-points): 23 s on 16 vCPUs (Intel Xeon)."]}}